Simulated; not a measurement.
{"formula": "Ni5RhIn3Sn3", "space_group": "Pmm2", "property": "Mössbauer parameters", "of": {"nucleus": "119Sn"}, "method": {"name": "r²SCAN", "program": "dft", "known_error": "In our tests its isomer shifts missed 27 measured ones by 0.12 mm/s on average, and its splittings were typically a quarter off, and too large for tin(II)."}, "notes": ["The parameters are for atoms at rest. Velocities are for the γ ray of 23.87 keV. The splitting has the sign of eQVzz, for the excited level's tabulated quadrupole moment Q of −132 mb (Stone, IAEA, INDC(NDS)-0833, 2021). A site's number counts its element's sites in the structure's order.", "The isomer shift is against CaSnO₃ or SnO₂, from the density at the nucleus by a straight line that is fitted to the measured shifts of 27 sites. How well it ranks similar crystals hasn't been tested.", "Spin–orbit coupling is left out, which can move the gradients at and beside In and Sn. In our tests it moved some heavy elements' by next to nothing, and Bi's in Bi₂Se₃ by over half."], "values": {"sites": {"Sn1": {"isomer_shift_mm_per_s": 2.01, "quadrupole_splitting_mm_per_s": -3.63, "Vzz_1e21_V_per_m2": 42.9, "asymmetry": 0.36, "Vzz_axis": "along a"}, "Sn2": {"isomer_shift_mm_per_s": 2.02, "quadrupole_splitting_mm_per_s": -3.38, "Vzz_1e21_V_per_m2": 40.8, "asymmetry": 0.04, "Vzz_axis": "along a"}, "Sn3": {"isomer_shift_mm_per_s": 1.72, "quadrupole_splitting_mm_per_s": 1.46, "Vzz_1e21_V_per_m2": -17.6, "asymmetry": 0.05, "Vzz_axis": "along a"}}, "mean_isomer_shift_mm_per_s": 1.91}, "structure": {"cell": {"a": 4.387, "b": 5.227, "c": 9.126}, "sites": [["Ni", "1a", 0, 0, 0], ["Ni", "2g", 0, 0.2473, 0.2437], ["Ni", "2g", 0, 0.2486, 0.7564], ["Rh", "1b", 0, 0.5, 0.5017], ["In", "1c", 0.5, 0, 0.1644], ["In", "1c", 0.5, 0, 0.8375], ["In", "1d", 0.5, 0.5, 0.3245], ["Sn", "1a", 0, 0, 0.4971], ["Sn", "1b", 0, 0.5, 0.002], ["Sn", "1d", 0.5, 0.5, 0.6729]], "relaxed_in": "r²SCAN", "starting_structure": "a calculated one, made by putting other elements into a structure from the Materials Project or the Crystallography Open Database and relaxing it with the learned potential PET-OMat"}, "ground_state": {"method": "r²SCAN", "program": "dft", "energy_above_hull_meV_per_atom": 34, "magnetic_order": "none"}, "notes_on_the_results": {"notes": ["By Löwdin's projections, Sn1's valence shell holds 1.51 s and 2.49 p electrons, of which the p orbital along the axis of Vzz holds 0.54 electrons, and the two across it 0.97 each on average; Sn2's valence shell holds 1.55 s and 2.58 p electrons, of which the p orbital along the axis of Vzz holds 0.57 electrons, and the two across it 1.00 each on average; Sn3's valence shell holds 1.38 s and 2.76 p electrons, of which the p orbital along the axis of Vzz holds 1.07 electrons, and the two across it 0.85 each on average. These counts move charge from anions to cations, so they compare only between sites with like neighbours, and to about 0.03 electron. In our tests such counts followed large changes of a gradient, but not always those of about 10%. In a few test crystals an s electron was worth about +3.6 mm/s of shift, and a p electron −0.4."]}, "run_times": {"this_property": ["r²SCAN single point with electric field gradients, 2 runs (12 atoms): 18 s (900 k-points) and 21 s (432 k-points) on 16 vCPUs (AMD EPYC).", "r²SCAN single point (12 atoms, 432 k-points): 21 s on 16 vCPUs (AMD EPYC).", "Together these used 16 vCPU-minutes."]}}